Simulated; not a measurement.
{"material": "amorphous Al₀.₈Er₀.₂O₁.₅ on SiGe₃", "family": "amorphous insulators on silicon, germanium and other cubic channels", "design": {"channel": "SiGe3", "host": "Al", "guest": "Er", "share": 0.2, "nitrogen": 0}, "what": "one periodic stack of amorphous Al₀.₈Er₀.₂O₁.₅ and SiGe₃(001), with two interfaces", "formula": "Al45Er11Ge64O100Si24", "method": "A stack is periodic, with two abrupt interfaces on SiGe₃(001), and has no native oxide, interlayer, hydrogen or fixed charge. The insulator has just enough extra anions to take the electrons of the faces' cut bonds. The channel is an unstrained, ordered cell of eight atoms, and not a random alloy. The insulator was melted and quenched between the faces by the learned potential PET-MAD, with every mass set to 25 u, under restraints that keep the channel whole, its back bonds free of anions, the anions apart and the film unpolarised. Then r²SCAN relaxed it for up to about eight steps at one k-point, with the channel's inner planes held, and lined up the two sides by the potentials at their atoms. The insulator's edges are medians over 6 cells of the glass alone, which PET-MAD quenched and r²SCAN relaxed. They are from PBE0 with 1/ε∞ of exact exchange, in one snapshot of PET-MAD's zero-point and 300 K vibrations. The channel's edges are HSE06's at r²SCAN's lattice, with the valence edge raised as spin–orbit coupling raises r²SCAN's. The code is our DFT code, but for the channel's lattice and spin–orbit shift and the glass's ε∞, which are VASP's.", "check_against_measurements": {"summary": "This method failed its check, against internal photoemission from one group on 12 channels and photoemission from seven groups on silicon. Between channels, a change in the insulator's conduction edge over the channel's valence edge was 0.68 eV off (root mean square), where 0.5 was allowed and predicting no change gives 0.70. A change of insulator was 0.69 eV off for electrons, against 0.64, and 0.87 for holes, against 0.92. Without silica, both were about twice as far off as predicting no change. Against internal photoemission, the conduction edges of insulators other than silica lay 0.5 eV too low on silicon, on average, and 0.5 eV too high on germanium. Barriers for holes were 0.7 eV too high on average, and Al₂O₃'s and HfO₂'s on silicon 0.9 to 2.3 eV too high. Nine of the alloy channels weren't compared, SiGe among them. The channel's gap, which the barrier for electrons subtracts, is unchecked, as are the density, the permittivity and the bonds.", "properties": {}}, "known_limit": "Where our DFT code holds a lanthanide's 4f shell in the core, it uses pslibrary's PAW files with an added f projector. That projector was set by agreement with VASP, so a repeat in VASP isn't wholly independent.", "caveats": ["The potential feels no long-range field, and it sets where the ions near the interface end up, and so the interface's dipole. Melting eight pairs again in r²SCAN moved their mean barriers by up to 0.7 eV, and the standard errors leave that out.", "A stack has a gap if r²SCAN gives it over 0.3 eV at its one k-point. The others are averaged in, and the mean is unsound if they are the majority.", "The learned potential treated Er as Y. DFT has Er with its 4f shell in the core, so the edges leave out any 4f levels.", "By our own rule, a cell is partly crystallised if its cations' strongest Bragg peak is over half a perfect crystal's. Glassy ones have 0.15 to 0.4 of it, and some lie between.", "The hybrid's gaps of these glasses can miss those of real films by about 2 eV either way. Silica's is 9.9 eV against a measured 8.9 (Afanas'ev and Stesmans, 2000)."], "this_stack": {"electron_barrier_ev": 2.264, "hole_barrier_ev": 3.755, "r2scan_gap_at_one_k_point_ev": 0.694}, "mean_of_all_stacks": {"electron_barrier_ev": 2.297, "hole_barrier_ev": 3.719, "percent_with_a_gap": 90.0}, "partly_crystallised": false, "strongest_bragg_peak_of_the_cations": 0.17, "mean_atom_of_the_channel_faces": {"bonds_to_insulator_anions": 2.0, "bonds_to_insulator_cations": 0.062, "bonds_along_the_face": 0.0, "share_with_under_four_bonds": 0.062}, "largest_force_left_ev_angstrom": 0.046, "quench_ps": 13.8, "structure_from_learned_potential": {"lattice_angstrom": [[11.229, 0.0, 0.0], [0.0, 11.229, 0.0], [0.0, 0.0, 32.195]], "sites_fractional": [["Ge", 0.9966, 0.9752, 0.4283], ["Ge", 0.2599, 0.2602, 0.4323], ["Ge", 0.9801, 0.4543, 0.4292], ["Ge", 0.2601, 0.7761, 0.4319], ["Ge", 0.498, 0.9605, 0.4386], ["Ge", 0.7505, 0.2679, 0.4307], ["Ge", 0.4832, 0.4698, 0.4424], ["Ge", 0.7718, 0.7653, 0.4364], ["Ge", 0.3838, 0.1139, 0.3962], ["Ge", 0.3727, 0.6161, 0.3974], ["Ge", 0.8654, 0.1194, 0.3925], ["Ge", 0.8734, 0.6167, 0.3933], ["Si", 0.1292, 0.3664, 0.3862], ["Si", 0.1323, 0.8761, 0.3835], ["Si", 0.6214, 0.386, 0.3897], ["Si", 0.6317, 0.8678, 0.3902], ["Si", 0.2563, 0.0059, 0.3479], ["Si", 0.2496, 0.501, 0.3493], ["Si", 0.7458, 0.9958, 0.3484], ["Si", 0.7475, 0.5024, 0.3482], ["Ge", 0.9968, 0.2424, 0.3482], ["Ge", 0.9991, 0.7441, 0.3484], ["Ge", 0.5007, 0.2483, 0.3505], ["Ge", 0.4991, 0.7426, 0.3508], ["Ge", 0.1264, 0.1236, 0.3052], ["Ge", 0.3736, 0.3764, 0.3052], ["Ge", 0.1264, 0.6236, 0.3052], ["Ge", 0.3736, 0.8764, 0.3052], ["Ge", 0.6264, 0.1236, 0.3052], ["Ge", 0.8736, 0.3764, 0.3052], ["Ge", 0.6264, 0.6236, 0.3052], ["Ge", 0.8736, 0.8764, 0.3052], ["Ge", 0.0014, 0.9986, 0.2606], ["Ge", 0.2486, 0.2514, 0.2606], ["Ge", 0.0014, 0.4986, 0.2606], ["Ge", 0.2486, 0.7514, 0.2606], ["Ge", 0.5014, 0.9986, 0.2606], ["Ge", 0.7486, 0.2514, 0.2606], ["Ge", 0.5014, 0.4986, 0.2606], ["Ge", 0.7486, 0.7514, 0.2606], ["Ge", 0.3736, 0.1236, 0.217], ["Ge", 0.3736, 0.6236, 0.217], ["Ge", 0.8736, 0.1236, 0.217], ["Ge", 0.8736, 0.6236, 0.217], ["Si", 0.1264, 0.3764, 0.217], ["Si", 0.1264, 0.8764, 0.217], ["Si", 0.6264, 0.3764, 0.217], ["Si", 0.6264, 0.8764, 0.217], ["Si", 0.2486, 0.9986, 0.1744], ["Si", 0.2486, 0.4986, 0.1744], ["Si", 0.7486, 0.9986, 0.1744], ["Si", 0.7486, 0.4986, 0.1744], ["Ge", 0.0014, 0.2514, 0.1744], ["Ge", 0.0014, 0.7514, 0.1744], ["Ge", 0.5014, 0.2514, 0.1744], ["Ge", 0.5014, 0.7514, 0.1744], ["Ge", 0.1264, 0.1236, 0.1308], ["Ge", 0.3736, 0.3764, 0.1308], ["Ge", 0.1264, 0.6236, 0.1308], ["Ge", 0.3736, 0.8764, 0.1308], ["Ge", 0.6264, 0.1236, 0.1308], ["Ge", 0.8736, 0.3764, 0.1308], ["Ge", 0.6264, 0.6236, 0.1308], ["Ge", 0.8736, 0.8764, 0.1308], ["Ge", 0.0017, 0.0004, 0.089], ["Ge", 0.2439, 0.2565, 0.0851], ["Ge", 0.002, 0.5008, 0.0806], ["Ge", 0.2515, 0.7504, 0.0844], ["Ge", 0.4991, 0.0008, 0.085], ["Ge", 0.7431, 0.259, 0.0856], ["Ge", 0.5064, 0.4941, 0.087], ["Ge", 0.7516, 0.7494, 0.0825], ["Ge", 0.3691, 0.1271, 0.0432], ["Ge", 0.3846, 0.6185, 0.0417], ["Ge", 0.8827, 0.1342, 0.0481], ["Ge", 0.8719, 0.6201, 0.0323], ["Si", 0.1373, 0.3859, 0.035], ["Si", 0.1293, 0.8872, 0.0454], ["Si", 0.6359, 0.3928, 0.0398], ["Si", 0.6357, 0.8908, 0.0407], ["Si", 0.2363, 0.0148, 0.9998], ["Si", 0.2901, 0.4886, 0.992], ["Si", 0.7709, 0.0165, 0.0018], ["Si", 0.7965, 0.5261, 0.9681], ["Ge", 0.0286, 0.2228, 0.9992], ["Ge", 0.9805, 0.8008, 0.9996], ["Ge", 0.4822, 0.2745, 0.0041], ["Ge", 0.5353, 0.7367, 0.0007], ["O", 0.2651, 0.5737, 0.953], ["Al", 0.1229, 0.381, 0.7414], ["O", 0.8261, 0.5093, 0.6627], ["O", 0.4192, 0.8166, 0.8732], ["Al", 0.4643, 0.4242, 0.7099], ["Al", 0.3835, 0.1526, 0.5572], ["O", 0.1409, 0.3292, 0.5575], ["O", 0.4054, 0.1182, 0.6921], ["O", 0.5476, 0.6832, 0.8054], ["Er", 0.6025, 0.6618, 0.5322], ["O", 0.5221, 0.5829, 0.8818], ["Al", 0.3405, 0.3231, 0.8646], ["O", 0.0104, 0.0122, 0.6092], ["O", 0.2435, 0.085, 0.5477], ["O", 0.7861, 0.2406, 0.889], ["Al", 0.9981, 0.2169, 0.6796], ["O", 0.6778, 0.6117, 0.9595], ["Al", 0.1165, 0.3643, 0.8447], ["Al", 0.904, 0.6296, 0.5636], ["Al", 0.2698, 0.4121, 0.5469], ["O", 0.5286, 0.1112, 0.5436], ["Al", 0.4688, 0.8323, 0.5978], ["O", 0.3885, 0.3535, 0.6677], ["O", 0.7663, 0.3858, 0.9641], ["Al", 0.1762, 0.1237, 0.8668], ["O", 0.104, 0.4377, 0.793], ["Al", 0.6153, 0.5701, 0.8369], ["O", 0.3766, 0.6089, 0.6624], ["O", 0.1349, 0.1094, 0.9843], ["O", 0.1496, 0.7357, 0.4719], ["Al", 0.9014, 0.5536, 0.8803], ["Al", 0.2945, 0.2314, 0.6885], ["O", 0.7758, 0.3211, 0.547], ["O", 0.9104, 0.8504, 0.4541], ["O", 0.4934, 0.2977, 0.8859], ["O", 0.6149, 0.1766, 0.8201], ["Al", 0.4585, 0.164, 0.9132], ["Al", 0.4277, 0.3583, 0.6133], ["O", 0.2177, 0.6752, 0.8008], ["O", 0.0496, 0.8446, 0.8087], ["O", 0.4255, 0.364, 0.8174], ["O", 0.6186, 0.9204, 0.8195], ["O", 0.7048, 0.7121, 0.4801], ["O", 0.0439, 0.8406, 0.951], ["Al", 0.52, 0.6647, 0.6705], ["Er", 0.3169, 0.6276, 0.8925], ["O", 0.0488, 0.2184, 0.8599], ["O", 0.5887, 0.5264, 0.6942], ["O", 0.1777, 0.9341, 0.7537], ["Al", 0.1714, 0.8892, 0.9249], ["O", 0.0034, 0.2887, 0.7291], ["Al", 0.1182, 0.5989, 0.5001], ["O", 0.0003, 0.136, 0.5366], ["O", 0.243, 0.5474, 0.5229], ["O", 0.7476, 0.5956, 0.8682], ["O", 0.0194, 0.8874, 0.5453], ["O", 0.5469, 0.7087, 0.6197], ["O", 0.2375, 0.4444, 0.8722], ["Al", 0.8953, 0.1976, 0.7556], ["Al", 0.6454, 0.0553, 0.8502], ["O", 0.9868, 0.6745, 0.5183], ["Er", 0.1179, 0.1781, 0.5997], ["O", 0.3741, 0.8655, 0.4546], ["Al", 0.7445, 0.5616, 0.7043], ["Er", 0.9162, 0.9943, 0.9184], ["O", 0.6253, 0.1757, 0.6568], ["Al", 0.0229, 0.822, 0.4965], ["O", 0.8589, 0.9105, 0.9828], ["O", 0.7477, 0.2712, 0.7373], ["O", 0.5023, 0.7736, 0.9482], ["O", 0.2364, 0.2622, 0.8249], ["O", 0.5683, 0.3895, 0.5932], ["O", 0.3896, 0.1975, 0.6111], ["O", 0.4029, 0.8697, 0.7867], ["Er", 0.9588, 0.3379, 0.5263], ["O", 0.3842, 0.3039, 0.5394], ["O", 0.7865, 0.0043, 0.8644], ["Al", 0.8545, 0.6737, 0.765], ["Al", 0.4893, 0.1035, 0.6442], ["Al", 0.1367, 0.7772, 0.7634], ["O", 0.1796, 0.7729, 0.888], ["Al", 0.0717, 0.991, 0.7923], ["O", 0.5362, 0.0327, 0.8933], ["O", 0.3533, 0.5137, 0.7322], ["O", 0.5436, 0.4935, 0.4925], ["O", 0.331, 0.4744, 0.5943], ["Al", 0.0875, 0.589, 0.8027], ["O", 0.3183, 0.7676, 0.5914], ["O", 0.9549, 0.2186, 0.9503], ["O", 0.4716, 0.9672, 0.6221], ["O", 0.3785, 0.3792, 0.9793], ["O", 0.3665, 0.3638, 0.4522], ["O", 0.0849, 0.9739, 0.4755], ["O", 0.6522, 0.4282, 0.8159], ["Al", 0.1339, 0.0963, 0.5081], ["Al", 0.8011, 0.2473, 0.9427], ["O", 0.0489, 0.4755, 0.4778], ["O", 0.9487, 0.4811, 0.5746], ["O", 0.751, 0.5979, 0.5643], ["O", 0.6587, 0.8051, 0.8899], ["Er", 0.5902, 0.3019, 0.5264], ["O", 0.5134, 0.1791, 0.9623], ["O", 0.0104, 0.664, 0.7612], ["O", 0.2496, 0.2871, 0.7385], ["Al", 0.5, 0.1394, 0.7367], ["O", 0.7743, 0.9939, 0.5478], ["Al", 0.6411, 0.6561, 0.9092], ["O", 0.0083, 0.6298, 0.8479], ["Er", 0.7547, 0.4232, 0.6029], ["O", 0.8649, 0.2889, 0.8024], ["Al", 0.9009, 0.2752, 0.856], ["O", 0.6, 0.9737, 0.478], ["O", 0.7904, 0.7746, 0.8], ["O", 0.7965, 0.5198, 0.7563], ["O", 0.1052, 0.0084, 0.8971], ["O", 0.9752, 0.2996, 0.6339], ["O", 0.5224, 0.7585, 0.7143], ["O", 0.7719, 0.7146, 0.7195], ["O", 0.1276, 0.4794, 0.6994], ["O", 0.2235, 0.721, 0.7211], ["O", 0.5494, 0.8464, 0.5498], ["O", 0.896, 0.5636, 0.9341], ["Al", 0.5228, 0.878, 0.908], ["Er", 0.3863, 0.6818, 0.7598], ["Al", 0.6222, 0.9829, 0.5331], ["Al", 0.5632, 0.3105, 0.8369], ["O", 0.6532, 0.228, 0.4688], ["O", 0.8779, 0.348, 0.4532], ["Al", 0.24, 0.5895, 0.6919], ["O", 0.3079, 0.1785, 0.8937], ["O", 0.4898, 0.2977, 0.7422], ["O", 0.1655, 0.2071, 0.4716], ["Al", 0.045, 0.7813, 0.8587], ["Al", 0.7747, 0.8484, 0.8505], ["Er", 0.1001, 0.8275, 0.6055], ["Al", 0.3087, 0.6233, 0.6131], ["Er", 0.0124, 0.5082, 0.6406], ["O", 0.1689, 0.6314, 0.639], ["O", 0.6305, 0.0507, 0.7296], ["Al", 0.3468, 0.2715, 0.7821], ["O", 0.3904, 0.1149, 0.7756], ["O", 0.9088, 0.825, 0.8798], ["O", 0.2832, 0.9413, 0.9587], ["Er", 0.654, 0.8559, 0.7501], ["O", 0.1995, 0.0336, 0.8223], ["O", 0.1562, 0.1868, 0.6677], ["O", 0.7531, 0.0983, 0.9597], ["Al", 0.7572, 0.3782, 0.7778], ["Al", 0.3023, 0.9879, 0.7838], ["O", 0.9527, 0.0721, 0.7786], ["Al", 0.4968, 0.8237, 0.8272], ["O", 0.9643, 0.4185, 0.8636], ["Al", 0.7202, 0.1556, 0.6987], ["Al", 0.9229, 0.008, 0.5614], ["O", 0.8754, 0.1284, 0.6976], ["O", 0.9637, 0.7013, 0.6067]]}, "structure_after_r2scan": {"lattice_angstrom": [[11.229, 0.0, 0.0], [0.0, 11.229, 0.0], [0.0, 0.0, 32.195]], "sites_fractional": [["Ge", 0.9942, 0.9807, 0.4274], ["Ge", 0.2595, 0.2655, 0.4338], ["Ge", 0.9769, 0.4562, 0.4314], ["Ge", 0.2579, 0.7814, 0.433], ["Ge", 0.4945, 0.9629, 0.4388], ["Ge", 0.7476, 0.27, 0.4337], ["Ge", 0.4803, 0.472, 0.4431], ["Ge", 0.7717, 0.7699, 0.4348], ["Ge", 0.38, 0.1167, 0.3976], ["Ge", 0.3688, 0.6186, 0.3988], ["Ge", 0.8622, 0.1238, 0.3939], ["Ge", 0.8724, 0.6169, 0.3939], ["Si", 0.1276, 0.3703, 0.3882], ["Si", 0.1317, 0.8798, 0.3842], ["Si", 0.6211, 0.3862, 0.3912], ["Si", 0.6294, 0.8726, 0.3903], ["Si", 0.2568, 0.0072, 0.3477], ["Si", 0.2488, 0.5018, 0.3494], ["Si", 0.7467, 0.9979, 0.3482], ["Si", 0.7463, 0.5015, 0.3483], ["Ge", 0.9973, 0.2442, 0.3488], ["Ge", 1.0, 0.745, 0.3486], ["Ge", 0.5003, 0.2487, 0.3509], ["Ge", 0.4988, 0.7432, 0.3509], ["Ge", 0.1264, 0.1236, 0.3052], ["Ge", 0.3736, 0.3764, 0.3052], ["Ge", 0.1264, 0.6236, 0.3052], ["Ge", 0.3736, 0.8764, 0.3052], ["Ge", 0.6264, 0.1236, 0.3052], ["Ge", 0.8736, 0.3764, 0.3052], ["Ge", 0.6264, 0.6236, 0.3052], ["Ge", 0.8736, 0.8764, 0.3052], ["Ge", 0.0014, 0.9986, 0.2606], ["Ge", 0.2486, 0.2514, 0.2606], ["Ge", 0.0014, 0.4986, 0.2606], ["Ge", 0.2486, 0.7514, 0.2606], ["Ge", 0.5014, 0.9986, 0.2606], ["Ge", 0.7486, 0.2514, 0.2606], ["Ge", 0.5014, 0.4986, 0.2606], ["Ge", 0.7486, 0.7514, 0.2606], ["Ge", 0.3736, 0.1236, 0.217], ["Ge", 0.3736, 0.6236, 0.217], ["Ge", 0.8736, 0.1236, 0.217], ["Ge", 0.8736, 0.6236, 0.217], ["Si", 0.1264, 0.3764, 0.217], ["Si", 0.1264, 0.8764, 0.217], ["Si", 0.6264, 0.3764, 0.217], ["Si", 0.6264, 0.8764, 0.217], ["Si", 0.2486, 0.9986, 0.1744], ["Si", 0.2486, 0.4986, 0.1744], ["Si", 0.7486, 0.9986, 0.1744], ["Si", 0.7486, 0.4986, 0.1744], ["Ge", 0.0014, 0.2514, 0.1744], ["Ge", 0.0014, 0.7514, 0.1744], ["Ge", 0.5014, 0.2514, 0.1744], ["Ge", 0.5014, 0.7514, 0.1744], ["Ge", 0.1264, 0.1236, 0.1308], ["Ge", 0.3736, 0.3764, 0.1308], ["Ge", 0.1264, 0.6236, 0.1308], ["Ge", 0.3736, 0.8764, 0.1308], ["Ge", 0.6264, 0.1236, 0.1308], ["Ge", 0.8736, 0.3764, 0.1308], ["Ge", 0.6264, 0.6236, 0.1308], ["Ge", 0.8736, 0.8764, 0.1308], ["Ge", 0.9999, 0.0018, 0.0896], ["Ge", 0.2429, 0.2562, 0.085], ["Ge", 0.9997, 0.5027, 0.0811], ["Ge", 0.2477, 0.7525, 0.0863], ["Ge", 0.4962, 0.0043, 0.0873], ["Ge", 0.7389, 0.2627, 0.0863], ["Ge", 0.5043, 0.4959, 0.087], ["Ge", 0.7511, 0.7489, 0.0829], ["Ge", 0.3715, 0.1278, 0.0436], ["Ge", 0.3756, 0.6216, 0.0433], ["Ge", 0.878, 0.1358, 0.0492], ["Ge", 0.8688, 0.6202, 0.0321], ["Si", 0.1328, 0.3869, 0.0352], ["Si", 0.1274, 0.8871, 0.0465], ["Si", 0.6387, 0.4003, 0.0395], ["Si", 0.6331, 0.8967, 0.0437], ["Si", 0.2342, 0.0153, 0.0025], ["Si", 0.2866, 0.4915, 0.9933], ["Si", 0.7679, 0.0162, 0.0035], ["Si", 0.7949, 0.5219, 0.9689], ["Ge", 0.0237, 0.222, 0.0003], ["Ge", 0.9782, 0.8026, 0.0011], ["Ge", 0.4846, 0.2778, 0.0057], ["Ge", 0.5093, 0.7612, 0.0073], ["O", 0.2667, 0.5735, 0.953], ["Al", 0.1139, 0.3854, 0.7408], ["O", 0.8146, 0.5208, 0.6619], ["O", 0.4136, 0.8126, 0.8763], ["Al", 0.4519, 0.43, 0.7093], ["Al", 0.3719, 0.1615, 0.5586], ["O", 0.1249, 0.3449, 0.5595], ["O", 0.3923, 0.1212, 0.692], ["O", 0.5319, 0.6833, 0.8066], ["Er", 0.5952, 0.6772, 0.5276], ["O", 0.5151, 0.5825, 0.8827], ["Al", 0.3343, 0.3249, 0.8638], ["O", 0.0009, 0.0242, 0.6095], ["O", 0.2303, 0.0977, 0.5492], ["O", 0.7839, 0.2425, 0.8902], ["Al", 0.9893, 0.2226, 0.6792], ["O", 0.6734, 0.5974, 0.9587], ["Al", 0.1104, 0.3664, 0.8438], ["Al", 0.8928, 0.6475, 0.5638], ["Al", 0.2553, 0.4248, 0.5485], ["O", 0.5175, 0.1236, 0.5442], ["Al", 0.4577, 0.8391, 0.5977], ["O", 0.3761, 0.3605, 0.6671], ["O", 0.778, 0.3784, 0.968], ["Al", 0.1686, 0.126, 0.8675], ["O", 0.0951, 0.4411, 0.7926], ["Al", 0.6053, 0.571, 0.8368], ["O", 0.362, 0.6196, 0.6641], ["O", 0.1373, 0.115, 0.9891], ["O", 0.1451, 0.7472, 0.4733], ["Al", 0.8963, 0.5533, 0.8805], ["Al", 0.2844, 0.2367, 0.6872], ["O", 0.7617, 0.3414, 0.5488], ["O", 0.9073, 0.8574, 0.4536], ["O", 0.4861, 0.2995, 0.8859], ["O", 0.6102, 0.1757, 0.8222], ["Al", 0.4514, 0.1664, 0.9135], ["Al", 0.4128, 0.3653, 0.6114], ["O", 0.208, 0.6784, 0.8023], ["O", 0.0417, 0.8499, 0.811], ["O", 0.4202, 0.364, 0.8171], ["O", 0.6062, 0.9182, 0.8218], ["O", 0.7057, 0.7246, 0.4801], ["O", 0.039, 0.8494, 0.9528], ["Al", 0.5053, 0.6743, 0.6724], ["Er", 0.3081, 0.6268, 0.8921], ["O", 0.0428, 0.2208, 0.8599], ["O", 0.5764, 0.5346, 0.6948], ["O", 0.1658, 0.9387, 0.7547], ["Al", 0.1672, 0.8927, 0.9259], ["O", 0.9954, 0.2911, 0.7293], ["Al", 0.1099, 0.6109, 0.5009], ["O", 0.989, 0.1512, 0.5378], ["O", 0.2349, 0.5587, 0.5235], ["O", 0.7417, 0.5925, 0.868], ["O", 0.0081, 0.9013, 0.5452], ["O", 0.5347, 0.7207, 0.6224], ["O", 0.2318, 0.4476, 0.872], ["Al", 0.8869, 0.2008, 0.7554], ["Al", 0.6372, 0.053, 0.8517], ["O", 0.9808, 0.6885, 0.5195], ["Er", 0.1055, 0.1901, 0.5995], ["O", 0.3735, 0.8661, 0.4569], ["Al", 0.7324, 0.5697, 0.7041], ["Er", 0.9109, 0.9906, 0.9201], ["O", 0.6112, 0.1761, 0.6597], ["Al", 0.0174, 0.8344, 0.4964], ["O", 0.8541, 0.9092, 0.9851], ["O", 0.7388, 0.2722, 0.7381], ["O", 0.493, 0.7928, 0.955], ["O", 0.2301, 0.2665, 0.8243], ["O", 0.5562, 0.4, 0.5945], ["O", 0.3773, 0.2027, 0.6127], ["O", 0.3878, 0.8712, 0.7889], ["Er", 0.9438, 0.3529, 0.5285], ["O", 0.3731, 0.3174, 0.5456], ["O", 0.7763, 0.0003, 0.8678], ["Al", 0.8423, 0.6783, 0.7659], ["Al", 0.4769, 0.1086, 0.6444], ["Al", 0.1261, 0.7823, 0.765], ["O", 0.1725, 0.7728, 0.8902], ["Al", 0.062, 0.9958, 0.7934], ["O", 0.528, 0.0322, 0.895], ["O", 0.3425, 0.5177, 0.7334], ["O", 0.5386, 0.503, 0.4936], ["O", 0.3153, 0.4856, 0.5963], ["Al", 0.0781, 0.5917, 0.8029], ["O", 0.3046, 0.7782, 0.5928], ["O", 0.953, 0.2026, 0.9512], ["O", 0.4593, 0.9742, 0.6217], ["O", 0.377, 0.3826, 0.9839], ["O", 0.3709, 0.3611, 0.4562], ["O", 0.076, 0.9871, 0.4762], ["O", 0.6442, 0.4293, 0.816], ["Al", 0.1223, 0.1097, 0.5089], ["Al", 0.8011, 0.2421, 0.9434], ["O", 0.0372, 0.4857, 0.4811], ["O", 0.9321, 0.4975, 0.5755], ["O", 0.7377, 0.6208, 0.5638], ["O", 0.653, 0.8001, 0.8937], ["Er", 0.5797, 0.3145, 0.5279], ["O", 0.5071, 0.1848, 0.9625], ["O", 0.9986, 0.6703, 0.7631], ["O", 0.2398, 0.2909, 0.7378], ["Al", 0.4904, 0.1429, 0.7352], ["O", 0.7618, 0.0075, 0.5502], ["Al", 0.6402, 0.647, 0.9095], ["O", 0.0027, 0.6314, 0.849], ["Er", 0.7357, 0.4546, 0.601], ["O", 0.8577, 0.2943, 0.8024], ["Al", 0.8948, 0.2769, 0.8556], ["O", 0.5921, 0.9817, 0.4793], ["O", 0.7786, 0.7753, 0.8023], ["O", 0.7861, 0.5241, 0.7561], ["O", 0.0982, 0.0107, 0.8983], ["O", 0.9716, 0.3107, 0.6345], ["O", 0.5087, 0.7637, 0.7176], ["O", 0.7582, 0.7216, 0.7214], ["O", 0.1138, 0.4861, 0.6995], ["O", 0.2119, 0.7248, 0.7233], ["O", 0.5405, 0.8545, 0.5502], ["O", 0.8937, 0.5606, 0.9345], ["Al", 0.5181, 0.877, 0.9101], ["Er", 0.3729, 0.6852, 0.7605], ["Al", 0.6112, 0.9941, 0.534], ["Al", 0.5568, 0.3104, 0.8369], ["O", 0.6522, 0.2379, 0.4734], ["O", 0.8752, 0.351, 0.4563], ["Al", 0.2247, 0.597, 0.6922], ["O", 0.3, 0.1816, 0.8941], ["O", 0.4787, 0.3017, 0.7413], ["O", 0.1639, 0.22, 0.4741], ["Al", 0.0388, 0.7823, 0.8602], ["Al", 0.7669, 0.8454, 0.8533], ["Er", 0.0863, 0.8414, 0.6041], ["Al", 0.2943, 0.6343, 0.6145], ["Er", 0.9993, 0.5152, 0.6399], ["O", 0.1538, 0.6394, 0.64], ["O", 0.6214, 0.0516, 0.7314], ["Al", 0.3397, 0.2759, 0.7807], ["O", 0.3827, 0.1182, 0.7753], ["O", 0.9027, 0.8233, 0.8823], ["O", 0.2769, 0.9438, 0.9607], ["Er", 0.6407, 0.8588, 0.7522], ["O", 0.1915, 0.0379, 0.8228], ["O", 0.1464, 0.1906, 0.6669], ["O", 0.7476, 0.0958, 0.9614], ["Al", 0.7491, 0.3818, 0.7774], ["Al", 0.2924, 0.9928, 0.7836], ["O", 0.942, 0.0762, 0.7799], ["Al", 0.4823, 0.8236, 0.8286], ["O", 0.9599, 0.4194, 0.8638], ["Al", 0.7117, 0.1564, 0.6995], ["Al", 0.9116, 0.0216, 0.5619], ["O", 0.8675, 0.133, 0.6975], ["O", 0.952, 0.7174, 0.6072]]}, "definitions": "The barrier for holes is the channel's valence edge less the insulator's, and that for electrons is the insulator's conduction edge less the channel's. By our own rule, the glass's valence edge passes over one filled level for every 20 anions, which in oxides usually puts it 0.2 to 0.7 eV under the highest, and with nitrogen can put it further. Its conduction edge passes over up to as many empty levels that are spread over fewer than ten atoms.", "run_times": ["r²SCAN and HSE06 on the channel's crystal in our DFT code (8 atoms): 227 s on 16 vCPUs (AMD EPYC).", "melt, quench and vibrations of the glass with PET-MAD, 6 runs (115 atoms): 2,138 to 3,420 s each on 4 vCPUs (AMD EPYC).", "r²SCAN relaxation of the glass in our DFT code, 6 runs (115 atoms): 118 to 234 s each on 16 vCPUs (AMD EPYC, Intel Xeon).", "levels of the glass in our DFT code, once with HSE06 and twice with dielectric-dependent PBE0, 6 runs (115 atoms): 159 to 412 s each on 16 vCPUs (AMD EPYC, Intel Xeon).", "melt and quench of the insulator on the channel with PET-MAD, 10 runs (244 atoms): 983 to 1,603 s each on 16 vCPUs (AMD EPYC, Intel Xeon).", "r²SCAN relaxation of the stack in our DFT code, 10 runs (244 atoms): 220 to 540 s each on 16 vCPUs (AMD EPYC, Intel Xeon)."]}